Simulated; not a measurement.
{"formula": "Sr2Fe(PO4)3", "space_group": "C2/c", "property": "band gap and magnetic moments under pressure", "method": {"name": "r²SCAN+U (U = 2.5 eV on Fe), from cells of slightly less and more volume with the shape and atoms relaxed, at 0 K", "program": "dft", "known_error": "In our tests of r²SCAN on nine mostly stiff crystals without moments, the gap's dE/d ln V was on average 1.0 eV from the measured one and its dE/dP 7 meV per GPa, though a soft crystal's error per GPa can be many times that, and those tests say nothing of a magnet's slopes."}, "notes": ["The remaining notes are on the crystal's structure and ground state.", "In our tests on oxides, the gap in r²SCAN with a U missed measured ones by 0.5 eV on average, and was about as often too wide as too narrow.", "r²SCAN+U can choose the wrong magnetic order, or give one to a crystal that really has none."], "caution": "Some of these results are doubtful; see the notes after them.", "values": {"gap_slope_with_pressure_meV_per_GPa": null, "gap_slope_with_log_volume_eV": null, "least_direct_gap_slope_with_log_volume_eV": -4.25, "log_moment_slope_with_log_volume": -0.01, "hydrostatic_bulk_modulus_GPa": 61.7}, "structure": {"cell": {"a": 11.135, "b": 11.469, "c": 8.884, "beta": 125.44}, "sites": [["Sr", "8f", 0.2028, 0.0391, 0.2959], ["Fe", "4c", 0.25, 0.25, 0], ["P", "4e", 0, 0.5198, 0.25], ["P", "8f", 0.0578, 0.1944, 0.5459], ["O", "8f", 0.0664, 0.4439, 0.172], ["O", "8f", 0.0887, 0.0887, 0.4681], ["O", "8f", 0.1111, 0.198, 0.0545], ["O", "8f", 0.1136, 0.3095, 0.5191], ["O", "8f", 0.136, 0.4078, 0.8938], ["O", "8f", 0.1328, 0.173, 0.7546]], "relaxed_in": "r²SCAN+U (U = 2.5 eV on Fe)", "starting_structure": "a calculated one from the Materials Project"}, "ground_state": {"method": "r²SCAN+U", "program": "dft", "energy_above_hull_meV_per_atom": 133, "band_gap_eV": 0.96, "magnetic_order": "antiferromagnetic"}, "notes_on_the_results": {"notes": ["With 2% less and more volume (steps of 0.02 in ln V), and the shape and atoms relaxed, in the same magnetic order, the pressure changes by +1.29 and −1.18 GPa, which is a bulk modulus of 61.7 GPa. Each 1% of volume changes a by 0.41%, b by 0.28% and c by 0.51%, and the angles too.", "The r²SCAN+U gap changes by +69 meV when squeezed and by −81 meV when stretched. Those make no single slope. The squeezed side alone gives a dE/d ln V of −3.43 eV and the stretched side −4.05, and neither counts as a result.", "The least direct gap changes by +82 meV when squeezed and by −88 meV when stretched, so its dE/d ln V is −4.25 eV and its dE/dP is 68.9 meV per GPa.", "The integral of the spin density's size, which is 0.39 μB per atom, changes by 0.00% when squeezed and by −0.02% when stretched, so d ln m/d ln V is −0.01."]}, "run_times": {"this_property": ["r²SCAN+U relaxation in a fixed cell, 7 runs (72 atoms, 40 k-points, spin-polarised): from 97 s (7 steps) to 4.9 min (8 steps) on 16 vCPUs, summing to 21 min.", "r²SCAN+U single point with band energies, 3 runs (72 atoms, 40 k-points, bands at 23 k-points, spin-polarised): 55 s to 1.7 min each on 16 vCPUs, summing to 4.2 min.", "Together these used 6.7 vCPU-hours."]}}